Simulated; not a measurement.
{"material": "amorphous HfAl₂O₅", "defect": "V in place of Hf", "method": "These results are calculated by density functional theory, in the hybrid HSE06 unless a key names another functional. The film is modelled by 6 periodic cells, with no surface, which were chosen from 8 for a low energy and a wide gap. First the learned potential PET-MAD-S 1.6 quenched them from the melt at about 70 K/ps, with springs to keep hot anions from pairing. r²SCAN then aged each by keeping whichever of over 100 local disturbances lowered it, and r²SCAN+rVV10 relaxed it to zero stress. Plain r²SCAN then relaxed its atoms once more. Each site is a random Hf atom of a cell. The film only relaxes about the defect, and isn't melted or annealed with it, so an impurity that was there during growth may be bonded otherwise. Our plane-wave PAW DFT code relaxed each charge at fixed volume and spin, first in r²SCAN (500 eV) from distorted starts and from the neighbouring charges' structures, and then in HSE06 (450 eV) from the best of those, at the k-point (¼, ¼, ¼), with Γ too for the band edges. Spin–orbit coupling and zero-point motion are left out. Charged cells have Kumagai and Oba's correction, and vertical levels that of Gake et al., both in our own code, with the film's dielectric constants from perturbation theory in r²SCAN, at Γ in one to three of its cells.", "known_error": "In our tests, mostly on vacancies, H and main-group guests in oxides and nitrides, a site's thermodynamic level in HSE06 moved by 0.05 eV in VASP at the same structures (root mean square), by 0.2 in a cell four times as large, and by 0.2 with 60% more starts, which moved a mean of six sites by 0.1. Most hardly moved, and a few by 1 eV or more. Those starts moved HSE06's vertical levels by 0.4 eV, and formation energies in both HSE06 and r²SCAN by 0.2, apart from two sites in Si₃N₄. Where we compared them, HSE06's gaps of such cells lay from about 1.5 eV under measured ones (SiO₂ and AlN) to about 1 over (Nb₂O₅), so whether a level near an edge is in a real film's gap isn't settled.", "check_against_measurements": "In HSE06, eleven vertical levels in amorphous oxides were 0.9 eV from measured absorption, photoemission and detrapping energies (root mean square), which misses our bar of 0.6, though an absorption also has the attraction that these leave out. The error in a change was 1.2 eV, against 2.1 for predicting none. HSE06's thermodynamic levels in two silicate glasses failed against redox potentials in melts: under 80% of pairs were in order, and changes were worse than predicting none. A melt compensates each charge and these cells don't, and the errors follow the defect's charge, by about 1 eV for each unit.", "definitions": "A level is the Fermi level at which two relaxed charges are equal in energy, whatever barrier lies between them. A vertical level keeps the atoms of its first charge, and has no attraction between electron and hole. Each method's edges are its own highest filled and lowest empty levels of the same cell with nothing added. They can be tail states, and they and the film's own traps can lie on the miscoordinated atoms that a fast quench leaves. U is the level at which a charge gains an electron less that at which it loses one. It is given only at sites where every carrier is on or beside the defect, and the spin on the V changes in both steps with no bond between anions made or broken, so its mean needn't be the difference of the mean levels. A carrier counts as spread if under about half of it lies in a sphere of 15 atoms' volume. So small a cell can't hold a shallow, hydrogen-like state. A state with no unpaired electron is spin-restricted. Each method has its own state of each charge, which is the lowest that it found, except that one with a spread carrier has to be 0.7 eV lower to count, and one with a carrier trapped elsewhere 0.5 eV. Charges that weren't tried can be lower, as the film itself can trap further carriers. A bond is any contact within 0.45 Å of the covalent radii's sum that no third atom bridges at over 80°. Formation energies have the Fermi level at the method's own valence edge, and exchange atoms with bcc V and hcp Hf. They leave out what the glass itself gained, where undoing the defect shows a gain. If the V held all the change, its formal valence would be the charge plus 4. An atom's spin or share is that in its Voronoi cell.", "charges_tried": ["+1", "0", "−1", "−2"], "site": "2 of 6", "place_angstrom": [2.9, 3.01, 6.3], "bonds_of_the_Hf_that_was_there_in_r2scan": "O at 1.99, O at 2.00, O at 2.03, O at 2.14, O at 2.21, O at 2.29 Å", "the_host_cells_atoms_by_number_of_bonds_in_r2scan": {"Al": {"4": 13, "5": 8, "6": 7}, "Hf": {"6": 6, "7": 7, "8": 1}, "O": {"2": 2, "3": 49, "4": 19}}, "structure_before_relaxing_made_from_the_r2scan_host": {"lattice_angstrom": [[10.732, -0.236, -0.228], [-0.23, 10.615, 0.02], [-0.227, 0.023, 10.949]], "positions_angstrom": {"Al1": [4.7, 9.43, 9.65], "Al2": [2.92, 1.14, 8.83], "Al3": [5.49, 3.4, 0.52], "Al4": [5.31, 6.59, 3.25], "Al5": [2.24, 4.52, 8.93], "Al6": [5.73, 9.26, 7.14], "Al7": [6.22, 8.2, 0.74], "Al8": [2.58, 7.55, 4.81], "Al9": [5.25, 9.54, 4.17], "Al10": [9.05, 7.23, 0.06], "Al11": [7.95, 2.32, 3.15], "Al12": [4.5, 2.11, 3.25], "Al13": [7.86, 7.38, 3.32], "Al14": [5.04, 6.18, 6.59], "Al15": [5.91, 1.43, 9.15], "Al16": [9.43, 2.27, 7.7], "Al17": [-0.6, 1.37, 5.15], "Al18": [4.65, 0.27, 1.13], "Al19": [2.67, 4.89, 3.55], "Al20": [5.08, 3.78, 8.22], "Al21": [10.55, 3.86, 3.59], "Al22": [0.62, 2.43, 10.45], "Al23": [8.09, 4.91, 1.52], "Al24": [1.06, 1.83, 2.57], "Al25": [8.66, 4.99, 9.36], "Al26": [5.43, 4.01, 4.84], "Al27": [6.66, 6.83, 8.88], "Al28": [0.74, 5.28, 6.14], "Hf29": [8.53, -0.19, 9.1], "Hf30": [0.55, 10.45, 7.16], "Hf31": [6.69, 1.67, 5.87], "Hf32": [3.79, 6.57, 0.07], "Hf33": [2.6, 7.97, 8.03], "Hf34": [10.46, 7.96, 4.89], "Hf35": [9.47, 9.7, 1.72], "Hf36": [1.23, 9.52, 10.48], "Hf37": [2.37, 10.08, 3.18], "Hf38": [0.43, 5.35, 0.76], "Hf39": [8.85, 2.06, 0.38], "Hf40": [9.8, 7.6, 8.19], "Hf41": [8.47, 5.2, 6.17], "O42": [7.37, 1.32, 10.04], "O43": [5.61, 3.12, 9.79], "O44": [8.56, 1.0, 2.12], "O45": [9.34, 3.96, -0.15], "O46": [6.26, 10.12, 8.63], "O47": [1.96, 6.53, 0.77], "O48": [9.52, 6.05, 1.44], "O49": [4.96, 7.33, 1.59], "O50": [9.13, 8.64, 3.42], "O51": [10.24, 9.81, 8.72], "O52": [1.07, 6.51, 4.94], "O53": [5.51, 7.72, 10.0], "O54": [2.69, 1.59, 3.19], "O55": [4.2, 3.96, 3.42], "O56": [10.38, 6.22, 6.79], "O57": [1.9, 4.11, 4.96], "O58": [4.45, 4.78, 0.48], "O59": [4.18, 9.16, 7.9], "O60": [0.35, -0.11, 5.1], "O61": [10.02, 4.21, 5.24], "O62": [8.95, 3.92, 7.9], "O63": [4.89, 0.15, 2.99], "O64": [1.16, 4.1, 10.24], "O65": [5.64, 5.45, 8.22], "O66": [8.44, 1.53, 4.71], "O67": [5.61, 9.82, 0.44], "O68": [3.46, 6.46, 3.61], "O69": [-0.24, 8.7, 0.62], "O70": [7.01, 5.95, 2.56], "O71": [1.09, 4.65, 2.64], "O72": [3.33, 3.12, 8.55], "O73": [2.4, 1.25, 7.08], "O74": [1.44, 8.68, 6.45], "O75": [8.18, 8.29, 9.41], "O76": [8.15, 6.2, 7.97], "O77": [7.16, 3.35, 1.19], "O78": [6.3, 2.51, 3.73], "O79": [7.91, 8.2, 1.21], "O80": [7.03, 3.76, 5.82], "O81": [9.57, 8.8, 6.56], "O82": [0.73, 0.12, 2.37], "O83": [0.29, 2.5, 1.15], "O84": [4.73, 2.02, 1.36], "O85": [9.45, 0.06, -0.01], "O86": [5.92, 10.25, 5.67], "O87": [3.42, 6.95, 6.39], "O88": [2.99, 6.09, 9.05], "O89": [5.65, 2.14, 7.56], "O90": [9.93, 6.18, 9.88], "O91": [-0.16, 1.77, 6.82], "O92": [1.49, 4.33, 7.38], "O93": [4.53, 2.18, 5.2], "O94": [6.24, 8.18, 3.67], "O95": [9.89, 1.83, 9.33], "O96": [4.4, 0.63, 9.7], "O97": [8.98, 3.76, 2.75], "O98": [2.82, 10.04, 1.22], "O99": [1.99, 10.06, 8.61], "O100": [8.11, 1.12, 7.39], "O101": [6.15, 7.59, 7.14], "O102": [7.46, 5.95, 10.43], "O103": [1.76, 1.18, 10.21], "O104": [3.13, 8.56, 10.18], "O105": [1.31, 8.53, 3.74], "O106": [0.9, 7.92, 9.18], "O107": [0.13, 2.37, 3.92], "O108": [3.63, 9.02, 4.52], "O109": [5.69, 5.81, 4.9], "O110": [8.69, 6.62, 4.74], "O111": [4.43, 4.34, 6.48], "V112": [2.9, 3.01, 6.3]}}, "gap_in_hse06_ev": 5.89, "gap_in_r2scan_ev": 4.81, "levels": [{"charges": "+1/0", "above_valence_edge_in_hse06_ev": 2.23, "below_conduction_edge_in_hse06_ev": 3.65, "above_valence_edge_in_r2scan_ev": 1.89}, {"charges": "0/−1", "above_valence_edge_in_hse06_ev": 2.82, "below_conduction_edge_in_hse06_ev": 3.06, "above_valence_edge_in_r2scan_ev": 2.39}, {"charges": "−1/−2", "above_valence_edge_in_hse06_ev": 4.89, "below_conduction_edge_in_hse06_ev": 0.99, "above_valence_edge_in_r2scan_ev": 4.16}], "vertical_levels": [{"from_charge": "+1", "to_charge": "0", "above_valence_edge_in_hse06_ev": 4.35, "below_conduction_edge_in_hse06_ev": 1.53}, {"from_charge": "0", "to_charge": "+1", "above_valence_edge_in_hse06_ev": 0.44, "below_conduction_edge_in_hse06_ev": 5.45}, {"from_charge": "0", "to_charge": "−1", "above_valence_edge_in_hse06_ev": 4.43, "below_conduction_edge_in_hse06_ev": 1.46}, {"from_charge": "−1", "to_charge": "0", "above_valence_edge_in_hse06_ev": 1.42, "below_conduction_edge_in_hse06_ev": 4.47}, {"from_charge": "−1", "to_charge": "−2", "above_valence_edge_in_hse06_ev": 6.34, "below_conduction_edge_in_hse06_ev": -0.45, "notes_on_hse06": ["Here it lies within the conduction band."]}, {"from_charge": "−2", "to_charge": "−1", "above_valence_edge_in_hse06_ev": 3.42, "below_conduction_edge_in_hse06_ev": 2.46}], "u_by_charge_in_hse06_ev": {"0": 0.59, "−1": 2.07}, "states_in_hse06": [{"charge": "+1", "unpaired_electrons": 0, "lowest_of_the_charges_tried_at_fermi_levels": "below 2.23 eV", "formation_energy_in_r2scan_ev": 1.58, "correction_included_in_hse06_ev": -0.14, "bonds_of_the_added_V": "O at 1.64, O at 1.67, O at 1.78, O at 1.85, O at 2.42 Å", "unpaired_electrons_tried_in_either_method": [0], "starts": {"HSE06": 1, "r²SCAN": 7}, "largest_force_ev_per_angstrom": 0.028, "relaxed_positions_of_atoms_that_moved_over_0.15_angstrom": {"Al14": [5.16, 6.32, 6.57], "Al16": [9.61, 2.38, 7.7], "Al19": [2.61, 4.89, 3.85], "Al28": [0.64, 5.26, 6.32], "Hf31": [6.88, 1.62, 5.98], "Hf34": [10.34, 8.07, 4.94], "O52": [1.63, 5.91, 5.06], "O54": [2.65, 1.46, 3.06], "O55": [4.15, 3.88, 3.57], "O56": [10.35, 6.41, 6.57], "O57": [2.15, 3.42, 5.19], "O64": [1.25, 4.1, 10.4], "O65": [5.65, 5.43, 8.06], "O71": [1.07, 4.62, 2.8], "O78": [6.18, 2.45, 3.87], "O87": [3.56, 7.01, 6.43], "O92": [1.05, 4.35, 7.68], "O93": [4.16, 1.73, 5.14], "O105": [1.27, 8.3, 3.89], "O111": [4.43, 4.02, 6.35], "V112": [3.21, 2.64, 6.17]}}, {"charge": "0", "unpaired_electrons": 1, "carriers": "on or beside the defect", "lowest_of_the_charges_tried_at_fermi_levels": "above 2.23 eV and below 2.82 eV", "formation_energy_in_r2scan_ev": 3.47, "bonds_of_the_added_V": "O at 1.76, O at 1.82, O at 1.89, O at 2.06, O at 2.07, O at 2.42 Å", "atoms_with_most_spin": [{"atom": "V112", "spin": 0.99}], "unpaired_electrons_tried_in_either_method": [1], "starts": {"HSE06": 1, "r²SCAN": 8}, "largest_force_ev_per_angstrom": 0.029, "relaxed_positions_of_atoms_that_moved_over_0.15_angstrom": {"O57": [2.1, 4.02, 5.03], "O72": [3.38, 3.13, 8.71], "O73": [2.45, 1.52, 7.03], "O78": [6.29, 2.32, 3.75], "O99": [2.01, 10.18, 8.52]}}, {"charge": "−1", "unpaired_electrons": 2, "carriers": "on or beside the defect", "lowest_of_the_charges_tried_at_fermi_levels": "above 2.82 eV and below 4.89 eV", "formation_energy_in_r2scan_ev": 5.86, "correction_included_in_hse06_ev": 0.34, "bonds_of_the_added_V": "O at 1.92, O at 1.94, O at 1.98, O at 2.03, O at 2.21, O at 2.41 Å", "atoms_with_most_spin": [{"atom": "V112", "spin": 1.87}], "unpaired_electrons_tried_in_either_method": [0, 2], "starts": {"HSE06": 1, "r²SCAN": 11}, "largest_force_ev_per_angstrom": 0.015, "relaxed_positions_of_atoms_that_moved_over_0.15_angstrom": {"Al26": [5.25, 4.03, 4.99], "O78": [6.35, 2.23, 3.66], "V112": [2.76, 3.13, 6.48]}}, {"charge": "−2", "unpaired_electrons": 3, "carriers": "on or beside the defect", "lowest_of_the_charges_tried_at_fermi_levels": "above 4.89 eV", "formation_energy_in_r2scan_ev": 10.02, "correction_included_in_hse06_ev": 0.92, "bonds_of_the_added_V": "O at 2.00, O at 2.08, O at 2.10, O at 2.19, O at 2.31, O at 2.59 Å", "atoms_with_most_spin": [{"atom": "V112", "spin": 2.71}], "unpaired_electrons_tried_in_either_method": [1, 3], "starts": {"HSE06": 1, "r²SCAN": 11}, "largest_force_ev_per_angstrom": 0.039, "relaxed_positions_of_atoms_that_moved_over_0.15_angstrom": {"Al11": [8.08, 2.25, 3.21], "Al21": [10.73, 3.85, 3.69], "Al23": [8.13, 4.87, 1.74], "Al26": [5.24, 4.05, 5.0], "O57": [1.77, 4.24, 4.89], "O72": [3.35, 3.11, 8.79], "O78": [6.41, 2.24, 3.63]}}]}